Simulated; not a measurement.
{"formula": "Mg3Cr2Si3O12", "space_group": "Ia-3d", "property": "phonon spectrum", "method": {"name": "harmonic phonons by finite displacements in r²SCAN+U", "program": "The DFT code for the forces and phonopy 4.13 for the interpolation, with our own scripts for the force constants and sums", "known_error": "In our tests of r²SCAN on magnetic insulators, mostly with a U, the highest optical frequency at Γ, without any longitudinal shift, was typically 1% from the measured one and at worst 35% (17 crystals), and the entropy, which lacks the spins' part, up to 22% too low (4)."}, "notes": ["The force constants are from frozen waves at 2 distinct wavevectors, on a superlattice that is at least 11 Å across.", "The LO–TO splitting is from Born charges and ε∞ found by perturbation theory with PBEsol+U, on the crystal as relaxed in PBEsol+U, with a U of 2.8 eV on Cr, so the longitudinal modes and the highest frequency are less sure than the rest.", "The sums over the modes are given whether or not the crystal survives to each temperature, and leave out anharmonicity, thermal expansion and the spins' part.", "An instability between the calculated wavevectors could be missed, as could a weak one to a uniform strain.", "The Debye temperature is that of a Debye spectrum with the same mean frequency, and can lie far from the usual one, which rests on the sound waves.", "The dispersion's lines are in the reciprocal axes of the conventional cell, and run from Γ up to the wave that doubles the primitive cell. A point with * is interpolated, which is least sure for the lowest branches, and can make a real mode imaginary. At ζ = 0 the longitudinal modes have their shift for that direction. Only the lowest and the highest modes are listed, and … stands for the rest.", "The remaining notes are on the crystal's structure and ground state.", "In our tests on oxides, the gap in r²SCAN with a U missed measured ones by 0.5 eV on average, and was about as often too wide as too narrow.", "r²SCAN+U can choose the wrong magnetic order, or give one to a crystal that really has none."], "caution": "The crystal's structure or ground state is in some doubt; see the notes after the results.", "values": {"has_imaginary_modes": false, "highest_frequency_cm-1": 1045, "optical_frequencies_at_gamma_cm-1": [107, 107, 107, 112, 112, 112, 116, 116, 116, 116, 120, 120, 120, 156, 156, 156, 162, 162, 162, 173, 173, 174, 174, 174, 174, 174, 174, 180, 180, 180, 188, 188, 188, 194, 194, 194, 196, 196, 196, 197, 197, 201, 208, 208, 208, 232, 232, 232, 236, 236, 236, 250, 250, 250, 253, 253, 253, 257, 257, 257, 259, 259, 269, 280, 282, 282, 282, 284, 284, 284, 287, 291, 291, 291, 303, 303, 305, 305, 305, 306, 306, 306, 309, 309, 309, 313, 313, 313, 316, 316, 316, 323, 323, 334, 334, 334, 335, 335, 335, 336, 336, 341, 342, 342, 356, 356, 365, 367, 368, 368, 368, 375, 375, 376, 376, 376, 378, 378, 378, 387, 387, 387, 397, 397, 397, 404, 404, 404, 425, 444, 444, 444, 450, 462, 462, 462, 467, 467, 467, 469, 469, 469, 471, 471, 472, 495, 495, 499, 499, 499, 499, 499, 504, 504, 504, 517, 517, 517, 519, 519, 519, 538, 562, 562, 562, 570, 571, 571, 571, 593, 593, 593, 604, 604, 604, 617, 617, 617, 624, 624, 624, 624, 632, 632, 632, 646, 646, 646, 687, 842, 842, 842, 852, 852, 852, 861, 861, 861, 862, 862, 862, 865, 865, 874, 874, 874, 874, 880, 880, 880, 880, 880, 880, 892, 892, 902, 902, 902, 904, 907, 907, 907, 913, 913, 932, 932, 932, 945, 945, 954, 954, 954, 982, 1013, 1045, 1045, 1045], "frequencies_at_zone_boundary_cm-1": {"H": [86, 86, 104, 104, 104, 104, 106, 106, 106, 106, 106, 106, 120, 120, 136, 136, 136, 136, 136, 136, 141, 141, 141, 141, 175, 175, 175, 175, 188, 188, 188, 188, 188, 188, 209, 209, 209, 209, 209, 209, 219, 219, 219, 219, 219, 219, 224, 224, 233, 233, 233, 233, 233, 233, 250, 250, 250, 250, 250, 250, 265, 265, 265, 265, 266, 266, 267, 267, 267, 267, 267, 267, 274, 274, 282, 282, 282, 282, 290, 290, 290, 290, 290, 290, 303, 303, 303, 303, 303, 303, 316, 316, 316, 316, 316, 316, 330, 330, 330, 330, 339, 339, 339, 339, 339, 339, 370, 370, 370, 370, 370, 370, 374, 374, 383, 383, 383, 383, 383, 383, 415, 415, 415, 415, 419, 419, 419, 419, 419, 419, 421, 421, 425, 425, 425, 425, 425, 425, 458, 458, 458, 458, 458, 458, 479, 479, 479, 479, 479, 479, 507, 507, 507, 507, 507, 507, 509, 509, 509, 509, 521, 521, 533, 533, 533, 533, 533, 533, 591, 591, 591, 591, 591, 591, 599, 599, 599, 599, 617, 617, 620, 620, 620, 620, 620, 620, 655, 655, 655, 655, 655, 655, 843, 843, 843, 843, 853, 853, 853, 853, 853, 853, 875, 875, 875, 875, 876, 876, 876, 876, 876, 876, 887, 887, 887, 887, 887, 887, 890, 890, 896, 896, 896, 896, 896, 896, 948, 948, 948, 948, 948, 948, 989, 989, 1020, 1020, 1020, 1020, 1020, 1020]}, "dispersion_cm-1": {"(ζ, 0, 0)": {"ζ = 0": [0, 0, 0, 107, 107, 107, 112, 112, 112, 116, 116, 116, 120, 120, 120, 128, 156, 156, 156, 162, 162, 162, 173, 173, 174, 174, 174, 174, 174, 180, 180, 180, 188, 188, 188, 194, 194, 194, "…", 954, 954, 954, 982, 1013, 1013, 1045, 1045, 1045], "ζ = 1/2*": [55, 55, 103, 103, 103, 104, 109, 113, 113, 117, 117, 125, 126, 126, 127, 130, 130, 137, 144, 145, 149, 149, "…", 996, 1016, 1016, 1036, 1036, 1038], "ζ = 1": [86, 86, 104, 104, 104, 104, 106, 106, 106, 106, 106, 106, 120, 120, 136, 136, 136, 136, 136, 136, 141, 141, 141, 141, 175, 175, 175, 175, 188, 188, 188, 188, 188, 188, 209, 209, 209, 209, 209, 209, 219, 219, 219, 219, 219, 219, 224, 224, 233, 233, 233, 233, 233, 233, 250, 250, 250, 250, 250, 250, 265, 265, 265, 265, 266, 266, "…", 890, 890, 896, 896, 896, 896, 896, 896, 948, 948, 948, 948, 948, 948, 989, 989, 1020, 1020, 1020, 1020, 1020, 1020]}, "(ζ, ζ, 0)": {"ζ = 0": [0, 0, 0, 107, 107, 107, 112, 112, 112, 116, 116, 116, 120, 120, 120, 128, 156, 156, 156, 162, 162, 162, 173, 173, 174, 174, 174, 174, 174, 180, 180, 180, 188, 188, 188, 194, 194, 194, "…", 954, 954, 954, 982, 1013, 1013, 1045, 1045, 1045], "ζ = 1/4*": [39, 50, 79, 99, 108, 109, 110, 114, 115, 118, 118, 120, 121, 122, 132, "…", 1011, 1015, 1038, 1043, 1043], "ζ = 1/2*": [74, 74, 97, 97, 106, 106, 112, 112, 117, 117, 121, 121, 125, 125, 132, 132, 137, 137, 144, 144, 150, 150, 158, 158, 166, 166, 168, 168, 178, 178, "…", 950, 950, 972, 972, 1003, 1003, 1024, 1024, 1041, 1041]}, "(ζ, ζ, ζ)": {"ζ = 0": [0, 0, 0, 107, 107, 107, 112, 112, 112, 116, 116, 116, 120, 120, 120, 128, 156, 156, 156, 162, 162, 162, 173, 173, 174, 174, 174, 174, 174, 180, 180, 180, 188, 188, 188, 194, 194, 194, "…", 954, 954, 954, 982, 1013, 1013, 1045, 1045, 1045], "ζ = 1/2*": [101, 101, 101, 101, 107, 107, 107, 107, 112, 112, 112, 112, 126, 126, 126, 126, 143, 143, 143, 143, 158, 158, 158, 158, 168, 168, 168, 168, 175, 175, 175, 175, 194, 194, 194, 194, 205, 205, 205, 205, 212, 212, 212, 212, 223, 223, 223, 223, 233, 233, 233, 233, 239, 239, 239, 239, 250, 250, 250, 250, "…", 902, 902, 902, 902, 929, 929, 929, 929, 933, 933, 933, 933, 989, 989, 989, 989, 1034, 1034, 1034, 1034], "ζ = 1": [86, 86, 104, 104, 104, 104, 106, 106, 106, 106, 106, 106, 120, 120, 136, 136, 136, 136, 136, 136, 141, 141, 141, 141, 175, 175, 175, 175, 188, 188, 188, 188, 188, 188, 209, 209, 209, 209, 209, 209, 219, 219, 219, 219, 219, 219, 224, 224, 233, 233, 233, 233, 233, 233, 250, 250, 250, 250, 250, 250, 265, 265, 265, 265, 266, 266, "…", 890, 890, 896, 896, 896, 896, 896, 896, 948, 948, 948, 948, 948, 948, 989, 989, 1020, 1020, 1020, 1020, 1020, 1020]}}, "density_of_states": {"bin_width_cm-1": 100, "percent_of_modes": [1, 14, 20, 17, 12, 10, 6, 0, 12, 5, 2]}, "mean_frequency_cm-1": 460, "mean_frequency_by_element_cm-1": {"Mg": 222, "Cr": 346, "Si": 585, "O": 507}, "debye_temperature_of_the_mean_frequency_K": 882, "widest_gap_cm-1": 154, "branch_groups": [{"branches": 192, "range_cm-1": [0, 687], "kinetic_energy_percent": {"O": 58, "Mg": 19, "Cr": 12, "Si": 11}}, {"branches": 48, "range_cm-1": [841, 1045], "kinetic_energy_percent": {"O": 69, "Si": 30}}], "zero_point_energy_meV_per_atom": 85.5, "vibrational_free_energy_meV_per_atom": {"50 K": 85, "100 K": 85, "200 K": 79, "298 K": 67, "600 K": -3, "1000 K": -147}, "vibrational_entropy_J_per_K_mol_atoms": {"50 K": 0.5, "100 K": 2.7, "200 K": 8.9, "298 K": 14.8, "600 K": 28.6, "1000 K": 40.3}, "isochoric_heat_capacity_J_per_K_mol_atoms": {"50 K": 1.4, "100 K": 5.5, "200 K": 12.6, "298 K": 16.8, "600 K": 22.1, "1000 K": 23.8}, "isochoric_specific_heat_at_298_K_J_per_g_K": 0.741, "mean_on_site_force_constant_N_per_m": {"Mg": 86, "Cr": 439, "Si": 713, "O": 304}, "rms_displacement_along_one_axis_at_298_K_Å": {"Mg": 0.104, "Cr": 0.057, "Si": 0.06, "O": 0.077}, "rms_displacement_along_one_axis_at_0_K_Å": {"Mg": 0.061, "Cr": 0.035, "Si": 0.039, "O": 0.054}}, "structure": {"cell": {"a": 11.609}, "sites": [["Mg", "24c", 0.125, 0, 0.25], ["Cr", "16a", 0, 0, 0], ["Si", "24d", 0.375, 0, 0.25], ["O", "96h", 0.0338, 0.0541, 0.657]], "relaxed_in": "r²SCAN+U (U = 1 eV on Cr)", "starting_structure": "a calculated one from the Materials Project"}, "ground_state": {"method": "r²SCAN+U", "program": "dft", "energy_above_hull_meV_per_atom": 49, "magnetic_order": "antiferromagnetic", "kind_of_order_is_decided_in_this_method": false}, "notes_on_the_results": {"notes": ["The optical frequencies at Γ are without the shift of the longitudinal modes, which takes none above the highest.", "The zone's boundary is listed only where a wave doubles the cell. The softest mode there has 81% of its kinetic energy on O and 13% on Si. O moves furthest.", "The forces are those of its calculated antiferromagnetic order at 0 K.", "The remaining notes are on the crystal's structure and ground state.", "The magnetic order is undecided, since the lowest states are too close to rank with confidence.", "The gap depends on the order: in r²SCAN+U and on the same k-points, another state, with a net moment of 1.5 μB per formula unit, has a gap that is 0.15 eV narrower."]}, "run_times": {"this_property": ["r²SCAN+U single point, 19 runs (spin-polarised): from 44 s (80 atoms, 16 k-points) to 2.5 min (160 atoms, 2×2×2 k-mesh) on 16 vCPUs, summing to 29 min.", "PBEsol+U single point, 2 runs (80 atoms, spin-polarised): 22 s (3×3×3 k-mesh) and 25 s (4×4×4 k-mesh) on 16 vCPUs (AMD EPYC).", "PBEsol+U relaxation (80 atoms, 3×3×3 k-mesh, spin-polarised, 6 steps): 32 s on 16 vCPUs (AMD EPYC).", "PBEsol+U single point with band energies, 2 runs (80 atoms, 4×4×4 k-mesh, spin-polarised): 31 s (bands at 4 k-points) and 37 s (bands at 8 k-points) on 16 vCPUs (AMD EPYC).", "PBEsol+U DFPT permittivity and Born charges with their ground state (80 atoms, 3×3×3 k-mesh, spin-polarised): 11 min on 16 vCPUs (AMD EPYC).", "phonopy, phonon spectrum and thermal properties from given force constants (80 atoms): 13 s on 4 vCPUs (AMD EPYC).", "phonopy, phonon density of states from given force constants (80 atoms): 5 s on 4 vCPUs (AMD EPYC).", "phonopy, phonon dispersion from given force constants (80 atoms): 4 s on 4 vCPUs (AMD EPYC).", "Together these used 11 vCPU-hours."]}}